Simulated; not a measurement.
{"formula": "Ni3Te2", "space_group": "R32", "property": "relaxed structure and formation energy", "method": {"name": "r²SCAN", "program": "dft", "known_error": "On compounds other than oxides and halides in our tests, it missed measured formation enthalpies by 0.06 eV per atom and volumes by 1.6% on average. Its competing phases and elements may have used any of our builds. Put on one zero, their energies agreed within 0.13 meV per atom in nine of ten, but about one magnetic run in fifty ended in another state."}, "notes": ["A learned potential took the relaxation's first steps, and DFT finished it. No distortion of lower symmetry was looked for, except any that an order of spins or orbitals brings, so the crystal may be unstable against one.", "The values with spin–orbit coupling rest on a further run, with no atom moved. All the others leave it out.", "The hull is built from a list of measured and predicted phases of these elements, in the same method. Most of those were relaxed by a learned potential and then loosely by DFT, which in a few left the potential's cell as it was.", "In our tests the cohesive energies of 22 transition metals missed by 0.4 eV per atom on average, and a compound carries its elements' errors in proportion.", "The states at the Fermi level are averaged over about 0.1 eV.", "The formation energy is relative to ferromagnetic fcc Ni and trigonal Te."], "values": {"formation_energy_eV_per_atom": -0.162, "energy_above_hull_meV_per_atom": 0, "cohesive_energy_eV_per_atom": 3.86, "band_gap_eV": 0.0, "states_at_fermi_level_per_eV_per_atom": 0.39, "unenhanced_sommerfeld_coefficient_mJ_per_K2_per_mol_of_atoms": 0.92, "density_g_per_cm3": 8.14, "volume_Å3_per_atom": 17.59, "magnetic_order": "none", "formation_energy_with_spin_orbit_eV_per_atom": -0.152, "band_gap_with_spin_orbit_eV": 0.0, "states_at_fermi_level_with_spin_orbit_per_eV_per_atom": 0.39, "dimensions_of_bonding": 3, "is_polar": false, "nearest_neighbours_Å": {"Ni–Te": 2.51}, "neighbours": {"Ni": "4 Te (2 at 2.51 and 2 at 2.52 Å) and 4 Ni (2 at 2.64 and 2 at 2.73 Å) [NiTe₄ tetrahedron, angles 98 to 124°]", "Te": "6 Ni (3 at 2.51 and 3 at 2.52 Å)"}, "lowest_mixture_of_other_formulas": [{"formula": "Ni3Te4", "space_group": "Fd-3m", "share_of_atoms": 0.7, "formation_energy_eV_per_atom": -0.221, "structure_is_by_analogy": true}, {"formula": "Ni", "share_of_atoms": 0.3}], "energy_above_that_mixture_meV_per_atom": -8}, "measured": ["Measured on Ni3Te2 (P21/m): volume 17.41 Å³/atom (diffraction)."], "structure": {"cell": {"a": 6.334, "c": 7.592}, "sites": [["Ni", "9d", 0.2408, 0, 0], ["Te", "6c", 0, 0, 0.2643]], "relaxed_in": "r²SCAN", "before_relaxation": {"source": "a calculated one from the Alexandria database", "space_group": "R32", "cell": {"a": 6.39, "c": 7.607}, "sites": [["Ni", "9d", 0.2414, 0, 0], ["Te", "6c", 0, 0, 0.2661]]}}, "notes_on_the_results": {"notes": ["Through its 4 Te, Ni shares edges with 4 Ni, and corners with 12 Ni (Ni–Te–Ni 110 to 124°).", "Another structure of this formula, a measured one (COD 1533591) in space group P2_1/m, lies 14 meV per atom above the crystal.", "The relaxed crystal is itself among the listed phases, one built by analogy with a form of Ni₃Se₂.", "No lower state came from starting with parallel spins."]}, "run_times": {"relaxation_and_ground_state": ["The learned potential PET-OMat, first guess at the structure, which DFT may not use (5 atoms): 13 s on 4 vCPUs (Intel Xeon).", "r²SCAN single point, 5 runs (5 atoms): from 8 s (108 k-points, spin-polarised) to 16 s (1,024 k-points) on 4 vCPUs (AMD EPYC), summing to 59 s.", "r²SCAN relaxation (5 atoms, 500 k-points, 5 steps): 17 s on 4 vCPUs (AMD EPYC).", "r²SCAN single point with band energies (5 atoms, 540 k-points, bands at 301 k-points): 31 s on 4 vCPUs (AMD EPYC).", "r²SCAN single point with density of states (5 atoms, 256 k-points, 2,048-point k-mesh for the density of states): 20 s on 4 vCPUs (AMD EPYC).", "r²SCAN+SOC single point with density of states (5 atoms, 256 k-points, 2,048-point k-mesh for the density of states): 17 s on 16 vCPUs (AMD EPYC).", "Together these used 14 vCPU-minutes."]}}